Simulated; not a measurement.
{"series": "Responses to fields and strains: ZrO2 with 2n Gd on cation sites, n Ce on cation sites and n anion vacancies, in a cell of 32 formula units, stress-free", "what_changes": "the number n", "about": "These values are gathered from the members' own records, and the series may have further members that aren't given here. A pair of members is compared in the methods that have both. The methods disagree on it if two put it in opposite orders, each by more than any stated margin, and it's otherwise too close to tell if one is within that margin. Signs are counted likewise. A percentage is null where the mean size is within the margin. Agreement between methods doesn't show that they're right.", "quantities": [{"quantity": "the polar phase's mean static permittivity", "methods_and_checks": ["DFT, for one domain at 0 K, from structures that the learned potential PET-MAD proposed. Each functional has its own relaxations. Against measurements, the static permittivity of stress-free cells in r²SCAN+rVV10 had errors of −31 to +145% (8 values) in HfO2 and its alloys and −11 to +27% (6 values) in ZrO2 and its alloys."], "members": [{"member": "n = 0 (Zr32O64)", "r²SCAN+rVV10": 25.0, "r²SCAN": 25.8, "PBEsol": 26.4, "LDA": 24.5, "HSE06": 24.8}, {"member": "n = 1 (Zr29Gd2CeO63)", "r²SCAN+rVV10": 26.3, "r²SCAN": 27.1, "PBEsol": 27.8, "LDA": 26.4, "HSE06": 26.1}, {"member": "n = 2 (Zr26Gd4Ce2O62)", "note": "No value in r²SCAN+rVV10. It distorted past our own limits for counting it as that phase, or changed its variant."}], "agreement": {"margin": 0.3, "all methods": {"on_each_member's_sign": {"agree": 2, "disagree": 0}, "on_each_pair's_order": {"agree": 1, "disagree": 0}}, "r²SCAN against r²SCAN+rVV10": {"on_each_member's_sign": {"agree": 2, "disagree": 0}, "on_each_pair's_order": {"agree": 1, "disagree": 0}, "mean_difference": 0.8, "mean_absolute_difference_as_percent_of_the_mean_size": 3.1, "mean_absolute_difference_in_changes_between_members_as_percent_of_their_mean_size": 0.0}, "PBEsol against r²SCAN+rVV10": {"on_each_member's_sign": {"agree": 2, "disagree": 0}, "on_each_pair's_order": {"agree": 1, "disagree": 0}, "mean_difference": 1.45, "mean_absolute_difference_as_percent_of_the_mean_size": 5.7, "mean_absolute_difference_in_changes_between_members_as_percent_of_their_mean_size": 7.7}, "LDA against r²SCAN+rVV10": {"on_each_member's_sign": {"agree": 2, "disagree": 0}, "on_each_pair's_order": {"agree": 1, "disagree": 0}, "mean_difference": -0.2, "mean_absolute_difference_as_percent_of_the_mean_size": 1.2, "mean_absolute_difference_in_changes_between_members_as_percent_of_their_mean_size": 46.2}, "HSE06 against r²SCAN+rVV10": {"on_each_member's_sign": {"agree": 2, "disagree": 0}, "on_each_pair's_order": {"agree": 1, "disagree": 0}, "mean_difference": -0.2, "mean_absolute_difference_as_percent_of_the_mean_size": 0.8, "mean_absolute_difference_in_changes_between_members_as_percent_of_their_mean_size": 0.0}}}, {"quantity": "the polar phase's e33, in C/m²", "methods_and_checks": ["DFT, for one domain at 0 K, from structures that the learned potential PET-MAD proposed. Each functional has its own relaxations. Signs are for an axis along the polarisation, as counted from the fluorite structure. This quantity wasn't checked against measurements in HfO2 or ZrO2."], "members": [{"member": "n = 0 (Zr32O64)", "r²SCAN+rVV10": -1.66, "r²SCAN": -1.48, "PBEsol": -1.56, "LDA": -1.78, "HSE06": -1.41}, {"member": "n = 1 (Zr29Gd2CeO63)", "r²SCAN+rVV10": -1.51, "r²SCAN": -1.32, "PBEsol": -1.37, "LDA": -1.56, "HSE06": -1.21}, {"member": "n = 2 (Zr26Gd4Ce2O62)", "note": "No value in r²SCAN+rVV10. It distorted past our own limits for counting it as that phase, or changed its variant."}], "agreement": {"margin": 0.015, "all methods": {"on_each_member's_sign": {"agree": 2, "disagree": 0}, "on_each_pair's_order": {"agree": 1, "disagree": 0}}, "r²SCAN against r²SCAN+rVV10": {"on_each_member's_sign": {"agree": 2, "disagree": 0}, "on_each_pair's_order": {"agree": 1, "disagree": 0}, "mean_difference": 0.185, "mean_absolute_difference_as_percent_of_the_mean_size": 11.7, "mean_absolute_difference_in_changes_between_members_as_percent_of_their_mean_size": 6.7}, "PBEsol against r²SCAN+rVV10": {"on_each_member's_sign": {"agree": 2, "disagree": 0}, "on_each_pair's_order": {"agree": 1, "disagree": 0}, "mean_difference": 0.12, "mean_absolute_difference_as_percent_of_the_mean_size": 7.6, "mean_absolute_difference_in_changes_between_members_as_percent_of_their_mean_size": 26.7}, "LDA against r²SCAN+rVV10": {"on_each_member's_sign": {"agree": 2, "disagree": 0}, "on_each_pair's_order": {"agree": 1, "disagree": 0}, "mean_difference": -0.085, "mean_absolute_difference_as_percent_of_the_mean_size": 5.4, "mean_absolute_difference_in_changes_between_members_as_percent_of_their_mean_size": 46.7}, "HSE06 against r²SCAN+rVV10": {"on_each_member's_sign": {"agree": 2, "disagree": 0}, "on_each_pair's_order": {"agree": 1, "disagree": 0}, "mean_difference": 0.275, "mean_absolute_difference_as_percent_of_the_mean_size": 17.4, "mean_absolute_difference_in_changes_between_members_as_percent_of_their_mean_size": 33.3}}}, {"quantity": "the polar phase's d33 with its plane clamped, in pm/V", "methods_and_checks": ["DFT, for one domain at 0 K, from structures that the learned potential PET-MAD proposed. Each functional has its own relaxations. Signs are for an axis along the polarisation, as counted from the fluorite structure. This quantity wasn't checked against measurements in HfO2 or ZrO2."], "members": [{"member": "n = 0 (Zr32O64)", "r²SCAN+rVV10": -4.43, "r²SCAN": -3.9, "PBEsol": -4.29, "LDA": -4.76, "HSE06": -3.56}, {"member": "n = 1 (Zr29Gd2CeO63)", "r²SCAN+rVV10": -4.17, "r²SCAN": -3.62, "PBEsol": -3.89, "LDA": -4.23, "HSE06": -3.17}, {"member": "n = 2 (Zr26Gd4Ce2O62)", "note": "No value in r²SCAN+rVV10. It distorted past our own limits for counting it as that phase, or changed its variant."}], "agreement": {"margin": 0.05, "all methods": {"on_each_member's_sign": {"agree": 2, "disagree": 0}, "on_each_pair's_order": {"agree": 1, "disagree": 0}}, "r²SCAN against r²SCAN+rVV10": {"on_each_member's_sign": {"agree": 2, "disagree": 0}, "on_each_pair's_order": {"agree": 1, "disagree": 0}, "mean_difference": 0.54, "mean_absolute_difference_as_percent_of_the_mean_size": 12.6, "mean_absolute_difference_in_changes_between_members_as_percent_of_their_mean_size": 7.7}, "PBEsol against r²SCAN+rVV10": {"on_each_member's_sign": {"agree": 2, "disagree": 0}, "on_each_pair's_order": {"agree": 1, "disagree": 0}, "mean_difference": 0.21, "mean_absolute_difference_as_percent_of_the_mean_size": 4.9, "mean_absolute_difference_in_changes_between_members_as_percent_of_their_mean_size": 53.8}, "LDA against r²SCAN+rVV10": {"on_each_member's_sign": {"agree": 2, "disagree": 0}, "on_each_pair's_order": {"agree": 1, "disagree": 0}, "mean_difference": -0.195, "mean_absolute_difference_as_percent_of_the_mean_size": 4.5, "mean_absolute_difference_in_changes_between_members_as_percent_of_their_mean_size": 103.8}, "HSE06 against r²SCAN+rVV10": {"on_each_member's_sign": {"agree": 2, "disagree": 0}, "on_each_pair's_order": {"agree": 1, "disagree": 0}, "mean_difference": 0.935, "mean_absolute_difference_as_percent_of_the_mean_size": 21.7, "mean_absolute_difference_in_changes_between_members_as_percent_of_their_mean_size": 50.0}}}, {"quantity": "the tetragonal phase's mean static permittivity", "methods_and_checks": ["DFT, for one domain at 0 K, from structures that the learned potential PET-MAD proposed. Each functional has its own relaxations. Against measurements, the static permittivity of stress-free cells in r²SCAN+rVV10 had errors of −31 to +145% (8 values) in HfO2 and its alloys and −11 to +27% (6 values) in ZrO2 and its alloys."], "members": [{"member": "n = 0 (Zr32O64)", "r²SCAN+rVV10": 48.7, "r²SCAN": 56.8, "PBEsol": 51.5, "LDA": 40.2, "HSE06": 52.3}, {"member": "n = 1 (Zr29Gd2CeO63)", "r²SCAN+rVV10": 40.0, "r²SCAN": 45.0, "PBEsol": 43.1, "LDA": 36.0, "HSE06": 44.5}, {"member": "n = 2 (Zr26Gd4Ce2O62)", "note": "In r²SCAN+rVV10, r²SCAN, PBEsol and HSE06 the tetragonal cell has distorted with the cell's own period, and only 36 to 77% of the Hf and Zr that could have eight bonds keep them. That can halve its permittivity.", "r²SCAN+rVV10": 34.2, "r²SCAN": 31.3, "PBEsol": 35.9, "LDA": 32.1, "HSE06": 29.2}], "agreement": {"margin": 0.4, "all methods": {"on_each_member's_sign": {"agree": 3, "disagree": 0}, "on_each_pair's_order": {"agree": 3, "disagree": 0}}, "r²SCAN against r²SCAN+rVV10": {"on_each_member's_sign": {"agree": 3, "disagree": 0}, "on_each_pair's_order": {"agree": 3, "disagree": 0}, "mean_difference": 3.4, "mean_absolute_difference_as_percent_of_the_mean_size": 13.0, "mean_absolute_difference_in_changes_between_members_as_percent_of_their_mean_size": 75.9}, "PBEsol against r²SCAN+rVV10": {"on_each_member's_sign": {"agree": 3, "disagree": 0}, "on_each_pair's_order": {"agree": 3, "disagree": 0}, "mean_difference": 2.53, "mean_absolute_difference_as_percent_of_the_mean_size": 6.2, "mean_absolute_difference_in_changes_between_members_as_percent_of_their_mean_size": 9.7}, "LDA against r²SCAN+rVV10": {"on_each_member's_sign": {"agree": 3, "disagree": 0}, "on_each_pair's_order": {"agree": 3, "disagree": 0}, "mean_difference": -4.87, "mean_absolute_difference_as_percent_of_the_mean_size": 11.9, "mean_absolute_difference_in_changes_between_members_as_percent_of_their_mean_size": 44.1}, "HSE06 against r²SCAN+rVV10": {"on_each_member's_sign": {"agree": 3, "disagree": 0}, "on_each_pair's_order": {"agree": 3, "disagree": 0}, "mean_difference": 1.03, "mean_absolute_difference_as_percent_of_the_mean_size": 10.7, "mean_absolute_difference_in_changes_between_members_as_percent_of_their_mean_size": 65.5}}}, {"quantity": "the monoclinic phase's mean static permittivity", "methods_and_checks": ["DFT, for one domain at 0 K, from structures that the learned potential PET-MAD proposed. Each functional has its own relaxations. Against measurements, the static permittivity of stress-free cells in r²SCAN+rVV10 had errors of −31 to +145% (8 values) in HfO2 and its alloys and −11 to +27% (6 values) in ZrO2 and its alloys."], "members": [{"member": "n = 0 (Zr32O64)", "r²SCAN+rVV10": 19.8, "r²SCAN": 20.1, "PBEsol": 20.6, "LDA": 19.5, "HSE06": 19.2}, {"member": "n = 1 (Zr29Gd2CeO63)", "r²SCAN+rVV10": 20.5, "r²SCAN": 20.9, "PBEsol": 21.3, "LDA": 20.1, "HSE06": 20.1}, {"member": "n = 2 (Zr26Gd4Ce2O62)", "r²SCAN+rVV10": 20.8, "r²SCAN": 21.1, "PBEsol": 21.3, "LDA": 20.3, "HSE06": 20.2}], "agreement": {"margin": 0.2, "all methods": {"on_each_member's_sign": {"agree": 3, "disagree": 0}, "on_each_pair's_order": {"agree": 2, "disagree": 0, "too_close_to_tell": 1}}, "r²SCAN against r²SCAN+rVV10": {"on_each_member's_sign": {"agree": 3, "disagree": 0}, "on_each_pair's_order": {"agree": 2, "disagree": 0, "too_close_to_tell": 1}, "mean_difference": 0.333, "mean_absolute_difference_as_percent_of_the_mean_size": 1.6, "mean_absolute_difference_in_changes_between_members_as_percent_of_their_mean_size": 10.0}, "PBEsol against r²SCAN+rVV10": {"on_each_member's_sign": {"agree": 3, "disagree": 0}, "on_each_pair's_order": {"agree": 2, "disagree": 0, "too_close_to_tell": 1}, "mean_difference": 0.7, "mean_absolute_difference_as_percent_of_the_mean_size": 3.4, "mean_absolute_difference_in_changes_between_members_as_percent_of_their_mean_size": 30.0}, "LDA against r²SCAN+rVV10": {"on_each_member's_sign": {"agree": 3, "disagree": 0}, "on_each_pair's_order": {"agree": 2, "disagree": 0, "too_close_to_tell": 1}, "mean_difference": -0.4, "mean_absolute_difference_as_percent_of_the_mean_size": 2.0, "mean_absolute_difference_in_changes_between_members_as_percent_of_their_mean_size": 20.0}, "HSE06 against r²SCAN+rVV10": {"on_each_member's_sign": {"agree": 3, "disagree": 0}, "on_each_pair's_order": {"agree": 2, "disagree": 0, "too_close_to_tell": 1}, "mean_difference": -0.533, "mean_absolute_difference_as_percent_of_the_mean_size": 2.6, "mean_absolute_difference_in_changes_between_members_as_percent_of_their_mean_size": 20.0}}}]}